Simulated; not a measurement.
{"material": "amorphous SiO₂/largely crystalline HfO₂ with an oxide layer of 75% Nb and 25% Lu", "family": "dipole layers between amorphous silica and largely crystalline hafnia", "design": {"dopant": "Lu", "codopant": "Nb", "share": 75}, "added_cations_1e14_per_cm2": {"Lu": 1.81, "Nb": 5.44}, "method": "Learned potentials made this structure. NEP89 quenched the two films, and PET-MAD relaxed them, and then, with every mass set to 25 u, melted the middle of the stack at 5000 K, held it at 3200 K for 4.5 ps, cooled it to 1400 K in 9 ps and then to 100 K, and relaxed it. r²SCAN at 500 eV (PAW, Γ point, dipole correction) then relaxed it for up to 12 steps, towards 0.12 eV/Å. Atoms tagged 0 stayed where the potentials put them, and those tagged 2 moved as one body. The undoped stacks' and crystalline oxides' values were calculated beforehand in the DFT code, with the same PAW files. A threshold shift is the vacuum step of a blank, which is the same stack with a layer of HfO₂, less this stack's.", "check_against_measurements": "This method missed its check: for six elements, differences between mean shifts were 0.32 V off, where 0.25 was allowed and predicting no change gives 0.44. That supports a large change's direction, and not its size. The other quantities are unchecked. No measured shift was compared for Lu. No measured shift was compared for Nb.", "limits": "There is no silicon channel, gate metal or fixed charge, and the layer was put at the interface by hand. The potentials have no explicit long-range electrostatics. PET-MAD's energies favour large dipoles more than r²SCAN's do, so it probably exaggerates differences between layers. The slab's free faces can set its gap. The melt's height is fixed by an assumed volume for each oxide, which the added thickness mostly repeats.", "note": "This is one small glass. Its step scatters from glass to glass by 0.6 to 1.2 V, depending on the layer, so only the mean of many is a prediction. A state's shares are as the DFT code divides it among the atoms, and another division would give other shares.", "zero_of_the_shifts": "The blank only adds HfO₂ to HfO₂, which should shift nothing, yet its vacuum step lies 0.26 ± 0.05 V from that of the stack with no layer, for an unknown cause. So the zero of these shifts is unsure by about that much, and those from the blank were mostly more negative than the measured ones. This layer's mean shift is negative from the blank and positive from the stack with no layer, so the calculation doesn't show which way it moves a threshold.", "threshold_shift_of_all_cells_V": {"mean": -0.07, "standard_error": 0.066, "cells": 128, "mean_from_the_stack_with_no_layer": 0.194}, "r2SCAN": {"vacuum_step_hafnia_less_silica_eV": -1.415, "slab_gap_eV": 3.247, "highest_filled_state_shares": {"Si": 0.01, "O": 0.92, "Hf": 0.03, "Nb": 0.01, "Lu": 0.04}, "lowest_empty_state_shares": {"Si": 0.0, "O": 0.32, "Hf": 0.07, "Nb": 0.6, "Lu": 0.01}, "threshold_shift_V": -0.426, "largest_force_left_eV_per_angstrom": 0.113, "dopants": {"Lu": {"effective_coordination_number": 5.21, "oxygen_bond_angstrom": 2.203, "share_of_its_oxygens_on_Si": 0.27, "share_of_its_oxygens_on_Hf": 0.55}, "Nb": {"effective_coordination_number": 4.76, "oxygen_bond_angstrom": 1.923, "share_of_its_oxygens_on_Si": 0.18, "share_of_its_oxygens_on_Hf": 0.71}}, "Si_O_Si_bridges": 44, "oxygens_on_one_Si": 8, "O_O_bonds": 0}, "structure_from_the_learned_potentials": {"cell_angstrom": [10.5, 10.5, 30.0], "elements": "Si O O O O Si Si O O O Si O Si O O Si Si O Si Si O O O O O O O Si O O Si O O O O O O O Si O Si Si O O Si O Si O O O O Si O O O O Si O O O Si O O Si O O Si O O Si Si Si O O O O Hf O O Hf Hf O O O O O Hf O O O O O Hf O O O Hf O O O O O O Hf O O Hf Hf Hf O O O O O Hf O O Hf Hf Hf O O Hf O O Hf O O O O Hf Hf O O Hf O Hf O Hf Hf O Hf Hf O O O O Nb O O Nb O O O O O O Nb Nb O O O O Nb Lu O O O Nb Lu", "tags": "11111010010010001101010101001101001111001001101010010010000111100101101111211121121112111212112221221111212212122111111222222121212211222212222211111111111111111111111111", "positions_angstrom": [[9.034, 2.927, 15.876], [7.187, 5.019, 17.702], [3.535, 9.865, 11.248], [0.173, 9.655, 11.965], [9.587, 3.584, 14.487], [1.683, 9.349, 6.052], [9.18, 6.906, 9.741], [3.358, 4.165, 8.648], [4.925, 0.256, 5.81], [8.684, 8.236, 10.567], [9.61, 0.079, 6.236], [5.833, 0.377, 8.276], [6.286, 2.338, 14.726], [0.012, 7.313, 8.928], [5.95, 8.423, 5.48], [5.747, 9.278, 8.546], [8.714, 2.098, 10.082], [0.355, 9.493, 14.786], [7.364, 8.308, 6.324], [7.149, 0.604, 12.295], [2.105, 6.207, 7.895], [0.435, 4.128, 12.281], [8.967, 1.576, 6.058], [3.645, 2.814, 20.8], [4.511, 8.769, 7.601], [5.646, 8.834, 10.065], [7.072, 8.589, 7.908], [4.584, 9.181, 6.007], [9.93, 1.077, 10.434], [5.507, 1.204, 15.659], [1.116, 0.447, 8.357], [7.091, 1.555, 13.588], [8.209, 4.13, 6.748], [3.106, 8.949, 5.329], [9.628, 7.704, 13.083], [1.975, 7.587, 12.274], [7.479, 1.55, 11.011], [5.778, 10.266, 12.247], [8.014, 2.541, 6.98], [8.266, 6.064, 8.649], [9.249, 8.818, 11.987], [0.682, 6.831, 7.524], [0.907, 7.991, 6.445], [1.817, 1.264, 11.816], [4.929, 9.13, 11.483], [1.533, 2.036, 8.342], [0.274, 0.768, 11.802], [8.243, 2.182, 8.552], [1.279, 4.84, 9.908], [2.145, 10.183, 7.364], [6.48, 2.259, 6.572], [2.72, 0.586, 10.669], [10.131, 0.107, 7.794], [10.202, 5.732, 6.868], [10.209, 1.652, 13.025], [7.892, 6.78, 6.155], [8.597, 5.654, 7.099], [3.987, 2.076, 7.382], [8.492, 9.428, 5.917], [9.616, 5.945, 10.946], [10.479, 4.592, 10.831], [3.42, 6.263, 10.43], [9.343, 3.549, 10.334], [5.31, 1.259, 7.014], [0.48, 10.253, 5.358], [3.547, 1.759, 9.922], [3.064, 2.584, 8.58], [1.597, 10.343, 9.756], [4.627, 7.725, 12.217], [2.675, 5.5, 9.215], [3.351, 6.686, 12.057], [0.275, 3.109, 13.515], [0.278, 9.467, 17.433], [8.279, 2.424, 18.763], [1.968, 9.348, 22.857], [9.138, 10.299, 19.26], [4.508, 7.356, 17.104], [6.086, 6.952, 16.21], [8.966, 9.348, 22.856], [3.669, 9.522, 19.436], [1.924, 6.803, 20.589], [3.718, 9.022, 24.67], [3.825, 0.272, 21.024], [2.16, 2.974, 18.78], [0.07, 2.728, 20.154], [1.964, 1.375, 22.656], [1.872, 9.702, 16.19], [0.302, 0.289, 21.012], [2.05, 5.491, 19.096], [5.467, 4.096, 22.856], [7.138, 5.411, 20.868], [8.968, 4.1, 22.859], [5.42, 6.918, 20.526], [3.743, 8.025, 20.864], [3.717, 1.329, 24.61], [0.216, 6.581, 24.621], [3.719, 10.461, 23.139], [0.267, 5.647, 21.113], [7.218, 6.58, 24.615], [1.968, 4.1, 22.854], [5.392, 8.455, 18.958], [6.989, 0.237, 20.674], [7.333, 2.735, 21.018], [5.463, 1.768, 20.61], [0.22, 3.77, 24.669], [4.745, 6.035, 18.673], [5.467, 7.876, 24.246], [0.216, 10.463, 23.14], [8.931, 1.504, 20.481], [7.216, 3.77, 24.671], [1.608, 4.363, 16.567], [0.216, 9.024, 24.669], [8.965, 1.376, 22.659], [3.754, 5.477, 21.011], [3.693, 4.256, 19.283], [1.998, 8.309, 19.148], [2.627, 1.059, 16.18], [0.553, 4.284, 18.349], [8.936, 6.654, 20.57], [8.966, 7.876, 24.247], [8.968, 6.627, 22.662], [3.719, 6.58, 24.618], [5.467, 2.624, 24.245], [5.465, 1.375, 22.66], [0.217, 1.33, 24.612], [1.867, 1.807, 20.497], [7.215, 9.021, 24.67], [0.015, 8.085, 20.556], [5.465, 6.623, 22.662], [4.786, 0.853, 18.716], [8.967, 2.625, 24.245], [1.966, 7.877, 24.25], [1.75, 3.236, 14.202], [9.498, 4.057, 16.953], [0.218, 5.215, 23.147], [5.468, 9.346, 22.854], [3.718, 5.214, 23.145], [7.218, 1.329, 24.617], [7.301, 9.288, 19.123], [7.218, 5.212, 23.144], [1.966, 6.627, 22.665], [1.967, 2.625, 24.242], [7.218, 10.463, 23.143], [3.717, 3.771, 24.67], [9.162, 5.023, 19.33], [3.754, 5.779, 16.003], [5.606, 3.463, 19.367], [8.861, 6.3, 17.232], [0.12, 6.253, 17.646], [3.277, 5.557, 13.191], [4.234, 1.509, 16.986], [2.5, 8.251, 15.006], [4.356, 3.323, 17.174], [7.292, 9.793, 17.274], [7.372, 3.067, 15.751], [9.428, 1.403, 16.084], [8.458, 7.553, 18.678], [0.426, 9.545, 19.396], [0.939, 7.873, 13.825], [1.955, 0.293, 19.118], [8.242, 9.943, 12.559], [5.33, 3.555, 14.397], [7.209, 7.923, 20.789], [2.3, 4.924, 14.965], [5.736, 4.811, 16.076], [3.608, 9.257, 17.256], [8.882, 7.521, 15.931], [0.904, 6.148, 14.604], [7.478, 3.984, 19.341], [9.019, 9.828, 16.141]]}, "structure_after_r2SCAN": {"cell_angstrom": [10.5, 10.5, 30.0], "elements": "Si O O O O Si Si O O O Si O Si O O Si Si O Si Si O O O O O O O Si O O Si O O O O O O O Si O Si Si O O Si O Si O O O O Si O O O O Si O O O Si O O Si O O Si O O Si Si Si O O O O Hf O O Hf Hf O O O O O Hf O O O O O Hf O O O Hf O O O O O O Hf O O Hf Hf Hf O O O O O Hf O O Hf Hf Hf O O Hf O O Hf O O O O Hf Hf O O Hf O Hf O Hf Hf O Hf Hf O O O O Nb O O Nb O O O O O O Nb Nb O O O O Nb Lu O O O Nb Lu", "tags": "11111010010010001101010101001101001111001001101010010010000111100101101111211121121112111212112221221111212212122111111222222121212211222212222211111111111111111111111111", "positions_angstrom": [[9.03, 3.027, 15.861], [7.208, 5.142, 17.705], [3.556, 9.884, 11.246], [0.176, 9.688, 11.955], [9.609, 3.659, 14.474], [1.683, 9.349, 6.052], [9.174, 6.923, 9.744], [3.358, 4.165, 8.648], [4.925, 0.256, 5.81], [8.687, 8.256, 10.583], [9.61, 0.079, 6.236], [5.833, 0.377, 8.276], [6.265, 2.425, 14.734], [0.012, 7.313, 8.928], [5.95, 8.423, 5.48], [5.747, 9.278, 8.546], [8.711, 2.124, 10.082], [0.371, 9.577, 14.78], [7.364, 8.308, 6.324], [7.151, 0.637, 12.311], [2.105, 6.207, 7.895], [0.448, 4.142, 12.264], [8.967, 1.576, 6.058], [3.665, 2.958, 20.825], [4.511, 8.769, 7.601], [5.652, 8.837, 10.066], [7.072, 8.589, 7.908], [4.584, 9.181, 6.007], [9.941, 1.121, 10.441], [5.526, 1.299, 15.706], [1.116, 0.447, 8.357], [7.039, 1.608, 13.591], [8.209, 4.13, 6.748], [3.106, 8.949, 5.329], [9.648, 7.754, 13.112], [1.995, 7.632, 12.294], [7.485, 1.578, 11.024], [5.804, 10.26, 12.255], [8.014, 2.541, 6.98], [8.266, 6.064, 8.649], [9.258, 8.849, 12.002], [0.682, 6.831, 7.524], [0.907, 7.991, 6.445], [1.826, 1.263, 11.823], [4.942, 9.14, 11.486], [1.533, 2.036, 8.342], [0.274, 0.801, 11.81], [8.243, 2.182, 8.552], [1.267, 4.851, 9.894], [2.145, 10.183, 7.364], [6.48, 2.259, 6.572], [2.722, 0.591, 10.669], [10.131, 0.107, 7.794], [10.202, 5.732, 6.868], [10.226, 1.684, 13.041], [7.892, 6.78, 6.155], [8.597, 5.654, 7.099], [3.987, 2.076, 7.382], [8.492, 9.428, 5.917], [9.616, 5.968, 10.952], [10.472, 4.612, 10.823], [3.405, 6.267, 10.44], [9.329, 3.58, 10.323], [5.31, 1.259, 7.014], [0.48, 10.253, 5.358], [3.544, 1.765, 9.921], [3.064, 2.584, 8.58], [1.6, 10.346, 9.755], [4.637, 7.737, 12.222], [2.675, 5.5, 9.215], [3.352, 6.709, 12.059], [0.292, 3.148, 13.514], [0.292, 9.599, 17.434], [8.305, 2.547, 18.785], [1.976, 9.503, 22.874], [9.145, 10.417, 19.297], [4.468, 7.479, 17.102], [6.04, 7.091, 16.207], [8.974, 9.503, 22.873], [3.681, 9.64, 19.456], [1.934, 6.917, 20.595], [3.726, 9.177, 24.687], [3.812, 0.417, 21.038], [2.207, 3.052, 18.775], [0.103, 2.846, 20.156], [1.971, 1.53, 22.673], [1.878, 9.844, 16.174], [0.324, 0.415, 21.028], [2.037, 5.568, 19.131], [5.475, 4.251, 22.873], [7.145, 5.538, 20.876], [8.976, 4.255, 22.876], [5.422, 7.047, 20.531], [3.758, 8.159, 20.883], [3.724, 1.484, 24.627], [0.224, 6.736, 24.638], [3.726, 10.616, 23.156], [0.272, 5.788, 21.13], [7.225, 6.735, 24.632], [1.976, 4.255, 22.871], [5.397, 8.571, 18.957], [7.005, 0.376, 20.693], [7.36, 2.881, 21.034], [5.481, 1.906, 20.629], [0.228, 3.925, 24.686], [4.737, 6.151, 18.666], [5.474, 8.031, 24.263], [0.224, 10.618, 23.157], [8.95, 1.63, 20.498], [7.224, 3.925, 24.688], [1.619, 4.403, 16.573], [0.224, 9.179, 24.686], [8.972, 1.531, 22.676], [3.773, 5.616, 21.017], [3.709, 4.368, 19.291], [2.017, 8.418, 19.165], [2.641, 1.191, 16.176], [0.572, 4.35, 18.346], [8.949, 6.784, 20.582], [8.974, 8.031, 24.264], [8.976, 6.782, 22.679], [3.726, 6.735, 24.635], [5.474, 2.779, 24.262], [5.472, 1.53, 22.676], [0.224, 1.485, 24.629], [1.903, 1.919, 20.513], [7.223, 9.176, 24.687], [0.018, 8.21, 20.55], [5.472, 6.778, 22.679], [4.811, 0.966, 18.743], [8.975, 2.78, 24.262], [1.974, 8.032, 24.267], [1.758, 3.263, 14.206], [9.497, 4.142, 16.952], [0.225, 5.37, 23.164], [5.476, 9.501, 22.871], [3.726, 5.369, 23.162], [7.226, 1.484, 24.634], [7.316, 9.404, 19.132], [7.225, 5.367, 23.161], [1.974, 6.782, 22.682], [1.975, 2.78, 24.259], [7.226, 10.618, 23.16], [3.725, 3.926, 24.687], [9.179, 5.144, 19.341], [3.739, 5.861, 16.021], [5.626, 3.577, 19.377], [8.889, 6.387, 17.255], [0.153, 6.33, 17.638], [3.281, 5.582, 13.192], [4.24, 1.617, 17.018], [2.515, 8.35, 15.028], [4.392, 3.431, 17.185], [7.329, 9.893, 17.286], [7.375, 3.196, 15.702], [9.394, 1.495, 16.076], [8.489, 7.673, 18.693], [0.434, 9.671, 19.395], [0.968, 7.922, 13.852], [1.962, 0.402, 19.13], [8.267, 9.997, 12.581], [5.275, 3.625, 14.43], [7.213, 8.049, 20.797], [2.341, 4.946, 14.973], [5.744, 4.928, 16.09], [3.599, 9.408, 17.269], [8.893, 7.593, 15.939], [0.963, 6.199, 14.619], [7.498, 4.11, 19.365], [9.02, 9.898, 16.099]]}, "run_times": ["melt and quench of 2 cells with the learned potential PET-MAD, 64 runs (170 atoms): 2,197 to 5,024 s each on 4 vCPUs (AMD EPYC, Intel Xeon).", "r²SCAN relaxation, 128 runs (170 atoms): 110 to 1,292 s each on 16 vCPUs (AMD EPYC, Intel Xeon).", "HSE06 single point, 4 runs (170 atoms): 473 to 808 s each on 16 vCPUs (AMD EPYC, Intel Xeon)."]}